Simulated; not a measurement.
{"formula": "InGaO3", "space_group": "P6_3/mmc", "property": "vacancy", "of": {"defect": "In vacancy", "charge": 0}, "method": {"name": "r²SCAN supercell, relaxed in a fixed cell", "program": "dft", "known_error": "In 25 pure metals the vacancy's energy was 0.3 eV from the measured one on average and up to 1.1 eV off, and five vacancies other than O's in compounds with a gap were 0.2 to 1.1 eV too low; no alloy or metallic compound was checked, and of magnetic compounds only two oxides, whose O vacancies were 0.3 and 0.9 eV too high."}, "notes": ["It is in a supercell of 90 atoms that repeats every 10.0 Å.", "In the compound the chemical potential of In is at most its element's, and wherever it is lower, the vacancy costs less by as much.", "Only the neutral defect was calculated, though in a crystal with a gap a charged one may cost less.", "The remaining notes are on the crystal's structure and ground state.", "The gap of an oxide of Zn, Cd, In or tetravalent Sn in r²SCAN is often half the real one."], "structure": {"cell": {"a": 3.321, "c": 12.045}, "sites": [["In", "2a", 0, 0, 0], ["Ga", "2c", "1/3", "2/3", 0.25], ["O", "2b", 0, 0, 0.25], ["O", "4f", "1/3", "2/3", 0.0875]], "relaxed_in": "r²SCAN", "starting_structure": "a measured one from the Crystallography Open Database"}, "values": {"formation_energy_with_its_atom_put_in_its_element_eV": 9.7, "the_same_with_no_atom_moved_eV": 10.48, "element_as": "tetragonal In (space group I4/mmm)", "change_of_net_moment_muB": 1.0}, "ground_state": {"method": "r²SCAN", "program": "dft", "energy_above_hull_meV_per_atom": 0, "magnetic_order": "none"}, "notes_on_the_results": {"notes": ["Relaxing moves the nearest atoms: 6 O by between 0.45 Å inwards and 0.43 Å outwards. That counts only the distance from the site, and the whole move is up to 1.02 Å. The distances that shorten by 0.4 Å or more, to under 3.6 Å, are 1 O–O from 3.32 to 1.32 Å, 2 In–O from 3.98 to 3.16 Å, 2 Ga–O from 3.86 to 3.09 Å, 2 Ga–O from 3.86 to 3.35 Å, 2 O–O from 3.32 to 2.88 Å and 2 O–O from 4.31 to 3.35 Å.", "The crystal's gap in r²SCAN is 2.22 eV, and the vacancy leaves 3.0 electrons in it, about 0.4 eV above the valence band, and 1.0 empty states in it, about 1.9 eV above the valence band. Further filled levels lie up to about 0.3 eV above the valence band.", "A learned potential (PET-OMat) gave DFT its first guess, and found no other low minimum by pushing the atoms around this vacancy. Two further starting structures for DFT had a new bond between two of the vacancy's anions. One of those gave the lowest form. Also relaxed: the same site from a starting structure with bonded anions, 0.16 eV higher (its largest move is O's 0.80 Å, its shortest new contact is O–O at 1.35 Å and its highest filled level lies about 0.8 eV above the valence band); the same site from its first guess, 0.34 eV higher (its largest move is O's 0.15 Å)."]}, "run_times": {"this_property": ["The learned potential PET-OMat, relaxations of a supercell with a vacancy (89 atoms, 1 defect position): 44 s on 16 vCPUs (AMD EPYC).", "r²SCAN relaxation in a fixed cell, 7 runs (2×2×2 k-mesh): from 24 s (89 atoms, 5 steps) to 93 s (89 atoms, spin-polarised, 7 steps) on 16 vCPUs (AMD EPYC), summing to 7.1 min.", "r²SCAN single point, 11 runs (89 atoms, spin-polarised): from 29 s to 2.2 min (both of those: 2×2×2 k-mesh) on 16 vCPUs (AMD EPYC), summing to 11 min.", "r²SCAN single point, 2 runs (10 atoms): 4 s (243 k-points) and 5 s (72 k-points) on 4 vCPUs (AMD EPYC).", "Together these used 5.1 vCPU-hours.", "Its runs, timed or not, include those on the perfect crystal, but not any shared ones behind its element's energy."]}}